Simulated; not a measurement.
{"formula": "Ba3InRu2O9", "space_group": "P6_3/mmc", "property": "band gap and magnetic moments under pressure", "method": {"name": "r²SCAN, from cells of slightly less and more volume with the shape and atoms relaxed, at 0 K", "program": "dft", "known_error": "In our tests of r²SCAN on nine mostly stiff crystals without moments, the gap's dE/d ln V was on average 1.0 eV from the measured one and its dE/dP 7 meV per GPa, though a soft crystal's error per GPa can be many times that, and those tests say nothing of a magnet's slopes."}, "notes": ["The remaining notes are on the crystal's structure and ground state.", "r²SCAN can choose the wrong magnetic order, or give one to a crystal that really has none."], "caution": "The crystal's structure or ground state is in some doubt; see the notes after the results.", "values": {"gap_slope_with_pressure_meV_per_GPa": 14.9, "gap_slope_with_log_volume_eV": -1.99, "least_direct_gap_slope_with_log_volume_eV": -2.2, "log_moment_slope_with_log_volume": 0.11, "hydrostatic_bulk_modulus_GPa": 134}, "structure": {"cell": {"a": 5.855, "c": 14.258}, "sites": [["Ba", "2b", 0, 0, 0.25], ["Ba", "4f", "1/3", "2/3", 0.0926], ["In", "2a", 0, 0, 0], ["Ru", "4f", "1/3", "2/3", 0.6603], ["O", "6h", 0.5117, 0.0234, 0.25], ["O", "12k", 0.1721, 0.3442, 0.5865]], "relaxed_in": "r²SCAN", "starting_structure": "a measured one from the Crystallography Open Database"}, "ground_state": {"method": "r²SCAN", "program": "dft", "energy_above_hull_meV_per_atom": 0, "band_gap_eV": 0.64, "magnetic_order": "antiferromagnetic"}, "notes_on_the_results": {"notes": ["With 2% less and more volume (steps of 0.02 in ln V), and the shape and atoms relaxed, in the same magnetic order, the pressure changes by +2.81 and −2.55 GPa, which is a bulk modulus of 134 GPa. Each 1% of volume changes a by 0.36% and c by 0.29%.", "The r²SCAN gap changes by +40 meV when squeezed and by −39 meV when stretched, so dE/d ln V is −1.99 eV and dE/dP is 14.9 meV per GPa.", "The least direct gap changes by +45 meV when squeezed and by −43 meV when stretched, so its dE/d ln V is −2.20 eV and its dE/dP is 16.4 meV per GPa.", "The integral of the spin density's size, which is 0.34 μB per atom, changes by −0.22% when squeezed and by +0.22% when stretched, so d ln m/d ln V is 0.11.", "The remaining notes are on the crystal's structure and ground state.", "Without a U, the gap in r²SCAN of a compound with moments on an open d shell can be several times too narrow.", "The ground state leaves out spin–orbit coupling, which is strong on Ru, and can change or remove the moments, and with them the order and any gap."]}, "run_times": {"this_property": ["r²SCAN relaxation in a fixed cell, 5 runs (30 atoms, 147 k-points, spin-polarised): from 29 s (1 step) to 82 s (5 steps) on 16 vCPUs (AMD EPYC), summing to 5.2 min.", "r²SCAN single point with band energies, 3 runs (30 atoms, 147 k-points, bands at 24 k-points, spin-polarised): 42 to 46 s each on 16 vCPUs (AMD EPYC), summing to 2.2 min.", "Together these used 2.0 vCPU-hours."]}}